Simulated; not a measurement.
{"formula": "MoO2", "space_group": "P4_2/mnm", "property": "electron–phonon coupling and superconductivity", "method": {"name": "An attempt at harmonic phonons and their coupling to the electrons by linear response in r²SCAN, without spin–orbit coupling", "program": "dft", "known_error": "In our tests, several metals that have been made had an imaginary phonon in PBEsol, and of the 48 that didn't, three had one in r²SCAN."}, "notes": ["The run wasn't on the structure given, but on the one to which it relaxes again in r²SCAN without moments.", "The remaining notes are on the crystal's structure and ground state.", "A real form can lie above another if it is made at high pressure or temperature. DFT can also misrank two forms, as r²SCAN puts rutile above anatase, and hcp Co above bcc.", "Without a U, r²SCAN can turn an insulating oxide or halide with moments into a metal.", "r²SCAN can give a metal moments that are too large, or that the real one lacks, and can choose the wrong order."], "caution": "The crystal's structure or ground state is in some doubt; see the notes after the results.", "values": {"electron_phonon_coupling_lambda": null, "superconducting_temperature_K": null}, "structure": {"cell": {"a": 4.895, "c": 2.764}, "sites": [["Mo", "2a", 0, 0, 0], ["O", "4f", 0.2841, 0.2841, 0]], "relaxed_in": "r²SCAN", "starting_structure": "a calculated one from the Materials Project"}, "ground_state": {"method": "r²SCAN", "program": "dft", "energy_above_hull_meV_per_atom": 68, "magnetic_order": "antiferromagnetic"}, "notes_on_the_results": {"notes": ["No value is given. The ground state has moments, which a run in PBEsol didn't keep, and this calculation is of the crystal without them.", "In r²SCAN it has an imaginary harmonic phonon, of 2.9i meV at q = (0, 0, 0.4) in the reciprocal axes of the cell that is given. The crystal may distort, or be held by its atoms' own motion, or the functional may be wrong. A mode this small can also come from too few k-points. In that phonon, Mo has 73% of the atoms' mean square displacement and O 27%. That displacement is 78% along c and 22% in the plane of a and b. Of the mean square motion between Mo and its nearest neighbours (O), 17% is along the bonds and the rest across them. The run stops at the first phonon past about 2.5i meV, so any that it hadn't reached may be more strongly imaginary.", "The remaining notes are on the crystal's structure and ground state.", "The crystal's relaxation moved far from the starting structure.", "The crystal lies 68 meV per atom above another structure of this formula, one from the Materials Project in space group P2_1/c."]}, "run_times": {"this_property": ["r²SCAN single point, 2 runs (6 atoms): 3 s (128 k-points) and 5 s (1,274 k-points) on 4 vCPUs (Intel Xeon).", "r²SCAN relaxation (6 atoms, 576 k-points, 6 steps): 8 s on 4 vCPUs (Intel Xeon).", "r²SCAN relaxation (6 atoms, 1,274 k-points, 5 steps): 7 s on 16 vCPUs (AMD EPYC).", "r²SCAN DFPT electron–phonon coupling with its ground state, Boltzmann resistivity and Eliashberg equations, stopped early after an imaginary phonon (6 atoms, 360 k-points, 45-point q-mesh): 6.9 min on 60 vCPUs (Intel Xeon).", "Together these used 7.0 vCPU-hours."]}}